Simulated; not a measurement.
{"material": "amorphous As₂₆Se₇₄", "family": "infrared chalcogenide glasses", "design": {"base": "Se", "second": "As", "second_percent": 26, "third": null, "third_percent": 0, "fourth": null, "fourth_percent": 0}, "nominal_atomic_percent": {"As": 26.0, "Se": 74.0}, "method": "One cell of this glass, which learned potentials quenched from the melt and DFT then relaxed. One cell's values scatter about the glass's. The melts were cooled under a load, which was chosen to bring six trial glasses near their measured densities. So fast a quench leaves more disorder than a real glass has, and the composition may really crystallise or unmix. VASP then calculated the cells in r²SCAN+rVV10 at one k-point, without spin. A cell counts as relaxed if no force is over 0.15 eV/Å. A learned potential proposes how the ions follow a strain or a field, and directions in which it slides are pinned. That can leave one cell's modulus a fifth too high. The moduli are Voigt's averages, an upper bound. Neighbours are counted within 0.4 Å of the sum of their covalent radii but not across four-membered rings, and their means are over the atoms. The mean bond length averages each kind of bond's median. The formation energy is from the elements' crystals and molecules, whose runs had their own cutoff and k-meshes, with no correction. The electrons' responses are plain r²SCAN's. The spectrum is of independent electrons on a finer mesh, with the empty bands raised by HSE06's shift. Tauc's line is fitted where α is 100,000 to 400,000 per cm. The index is at 1550 nm, from that spectrum alone. The index leaves out the defects' absorption, below the Tauc gap or under 0.25 eV in r²SCAN. A nearly gapless cell's index can be a fifth from the others'.", "check_against_measurements": {"summary": "Against measurements on chalcogenide films and glasses, this method's mean error, and its root-mean-square error in a change, were: density 3% low and 4% (32 cases, and 1 with no value); Young's modulus 14% low and 20% (32 cases); index 7% high and 11% (18 cases); dielectric constant κ 4% high and 24% (8 cases, and 2 with no value); Tauc gap 22% low and 29% (27 cases). Over amorphous materials of all sorts, they were 1% high and 2% for 50 bond lengths, and 1% high and 13% for 53 coordination numbers. Between like materials the Tauc gap did no better than predicting no change. There were too few cases to judge dielectric constant κ. No formation energy or thermal conductivity was compared.", "properties": {"density": {"bar": "met", "least_change_taken_as_resolved": "10%"}, "Young's modulus": {"bar": "missed, with an error in a change of 20%, against a bar of 13% and 44% for predicting no change", "least_change_taken_as_resolved": "22%"}, "refractive index": {"bar": "missed, with an error in a change of 11%, against a bar of 3.5% and 22% for predicting no change", "least_change_taken_as_resolved": "13%"}, "mean bond length": {"bar": "missed, with an error in a change of 2.7% among films, against a bar of 2% and 22% for predicting no change", "least_change_taken_as_resolved": "4%"}, "mean coordination number": {"bar": "missed, with an error in a change of 13% (15% among films), against a bar of 10% and 69% for predicting no change", "least_change_taken_as_resolved": "17%"}}, "failed": {"Tauc gap, between like materials": "an error in a change of 29%, against a bar of 9% and 24% for predicting no change"}}, "atoms_in_the_cell": {"As": 26, "Se": 74}, "density_g_per_cm3": 4.333, "youngs_modulus_gpa": 12.256, "mean_coordination": 2.26, "mean_bond_length_angstrom": 2.407, "formation_energy_ev_per_atom": 0.0, "static_dielectric_constant": 9.231, "refractive_index": 2.729, "tauc_gap_ev": 1.596, "bulk_modulus_gpa": 11.164, "shear_modulus_gpa": 4.653, "electronic_dielectric_constant": 7.321, "hse06_gap_between_levels_at_gamma_ev": 1.98, "failures": [], "structure_from_the_learned_potential": {"cubic_cell_side_angstrom": 14.363, "positions_angstrom": {"As": [[10.691, 8.243, 1.463], [6.07, 4.823, 0.741], [7.097, 12.259, 11.345], [3.666, 11.61, 2.567], [11.381, 4.661, 7.372], [2.566, 6.008, 7.584], [13.445, 13.035, 6.171], [10.902, 12.956, 1.771], [13.029, 2.057, 6.012], [0.944, 1.222, 2.941], [4.711, 4.286, 11.671], [12.243, 12.02, 9.777], [13.392, 7.686, 3.787], [2.838, 6.607, 1.969], [13.416, 0.782, 14.127], [13.144, 12.057, 13.208], [13.922, 8.04, 0.126], [8.184, 2.433, 5.24], [13.5, 7.481, 7.526], [8.083, 1.805, 14.358], [2.133, 7.09, 11.982], [1.994, 0.015, 8.553], [6.38, 8.619, 9.861], [5.212, 11.219, 8.4], [6.373, 3.312, 8.431], [2.479, 12.537, 5.745]], "Se": [[6.472, 5.64, 5.698], [7.262, 7.684, 2.365], [13.277, 2.944, 0.828], [8.354, 7.057, 5.737], [0.748, 8.643, 8.9], [4.633, 9.593, 6.722], [3.276, 0.5, 3.025], [10.412, 13.601, 10.204], [9.265, 12.962, 12.148], [11.43, 10.413, 8.174], [7.221, 13.382, 2.665], [11.793, 2.337, 11.691], [14.121, 8.955, 5.731], [7.654, 8.83, 4.406], [5.3, 7.623, 7.893], [6.028, 1.362, 5.054], [2.865, 7.236, 5.524], [2.115, 0.516, 6.162], [8.645, 12.26, 1.079], [3.702, 13.511, 1.153], [9.306, 4.997, 8.519], [4.269, 8.384, 2.872], [4.39, 0.166, 11.246], [6.294, 5.138, 10.015], [11.394, 9.048, 3.632], [1.616, 11.934, 11.435], [12.187, 11.104, 0.816], [9.219, 6.467, 2.053], [7.174, 4.193, 3.973], [12.144, 10.533, 11.614], [6.143, 13.901, 6.623], [2.535, 5.006, 10.849], [14.311, 13.857, 1.627], [3.431, 3.934, 6.621], [10.684, 4.188, 12.778], [0.054, 7.5, 10.86], [4.046, 2.682, 8.509], [6.811, 10.201, 12.635], [11.28, 11.947, 6.389], [0.535, 8.839, 2.208], [5.142, 6.077, 13.195], [9.236, 3.129, 1.639], [8.492, 3.482, 12.616], [11.08, 0.206, 14.352], [12.292, 0.172, 4.705], [0.503, 11.962, 4.496], [1.717, 5.842, 3.991], [12.72, 3.81, 4.349], [0.283, 5.379, 7.182], [4.104, 9.832, 1.005], [5.88, 13.71, 12.892], [4.45, 10.045, 10.354], [11.034, 2.299, 7.318], [0.785, 6.078, 13.71], [14.352, 2.814, 9.25], [4.217, 4.642, 2.256], [7.854, 0.045, 8.079], [8.897, 9.529, 13.491], [9.527, 1.587, 3.361], [13.988, 3.149, 11.555], [10.769, 7.597, 10.698], [5.876, 11.79, 3.684], [0.971, 11.04, 13.502], [14.019, 0.486, 9.032], [1.841, 12.002, 8.071], [2.203, 14.173, 11.984], [7.508, 10.381, 8.677], [1.216, 2.954, 1.269], [9.277, 7.423, 12.529], [12.298, 6.498, 0.985], [7.182, 1.525, 9.844], [9.492, 7.339, 8.76], [5.771, 2.51, 0.176], [10.818, 5.036, 5.029]]}}, "structure_relaxed_by_dft": {"cubic_cell_side_angstrom": 14.401, "positions_angstrom": {"As": [[10.641, 8.15, 1.455], [6.11, 4.894, 0.388], [7.097, 12.238, 11.425], [3.69, 11.816, 2.566], [11.314, 5.024, 7.079], [2.58, 5.877, 7.119], [13.401, 13.247, 6.439], [10.794, 12.95, 2.038], [13.084, 2.229, 5.799], [1.043, 1.434, 3.091], [4.426, 4.581, 11.519], [12.427, 11.99, 10.359], [13.32, 7.608, 3.805], [2.869, 6.771, 1.702], [13.492, 0.642, 14.4], [13.214, 11.957, 13.75], [13.781, 8.064, 0.131], [8.258, 2.448, 5.104], [13.733, 7.389, 7.627], [8.095, 1.859, 14.144], [2.184, 7.56, 12.114], [2.291, 14.297, 8.668], [6.414, 8.689, 9.804], [5.043, 11.171, 8.201], [6.187, 3.217, 8.376], [2.349, 12.078, 6.016]], "Se": [[6.321, 5.5, 5.678], [7.115, 7.621, 2.165], [13.329, 2.917, 0.845], [8.194, 6.953, 5.612], [1.284, 8.54, 8.526], [4.635, 9.383, 6.606], [3.379, 0.727, 3.193], [10.514, 13.506, 10.529], [9.213, 12.936, 12.383], [11.805, 10.432, 8.579], [7.285, 13.383, 2.87], [11.982, 2.199, 11.783], [13.874, 8.932, 5.777], [7.5, 8.7, 4.234], [5.26, 7.511, 7.944], [6.268, 1.058, 5.314], [2.77, 7.298, 5.188], [2.841, 0.034, 6.33], [8.605, 12.207, 1.231], [3.879, 13.844, 1.297], [9.316, 5.2, 8.402], [4.243, 8.55, 2.753], [4.203, 14.241, 11.339], [6.225, 5.073, 9.938], [11.244, 8.821, 3.727], [1.512, 11.653, 11.813], [12.286, 11.121, 1.399], [9.081, 6.385, 1.817], [6.836, 3.994, 3.933], [12.06, 10.52, 12.202], [7.147, 13.69, 6.643], [2.527, 5.765, 10.574], [0.001, 13.975, 1.992], [3.356, 3.77, 6.143], [10.903, 4.136, 12.764], [0.456, 8.629, 10.726], [3.778, 2.844, 8.265], [6.759, 10.112, 12.634], [11.337, 12.086, 6.989], [0.41, 8.849, 2.237], [5.146, 6.306, 13.007], [9.143, 3.159, 1.478], [8.717, 3.492, 12.404], [11.128, 0.084, 0.194], [12.025, 0.19, 4.998], [0.271, 12.048, 4.772], [1.749, 5.768, 3.639], [12.493, 3.87, 4.098], [0.251, 5.287, 6.829], [4.231, 10.103, 0.941], [5.794, 13.564, 12.998], [4.43, 10.079, 10.249], [11.417, 2.673, 7.463], [0.659, 6.283, 13.52], [0.464, 2.985, 9.674], [4.252, 4.79, 1.925], [8.274, 0.463, 8.296], [8.813, 9.416, 13.492], [9.452, 1.542, 3.144], [14.243, 2.744, 11.929], [10.804, 7.722, 10.648], [5.852, 11.812, 3.817], [0.997, 10.887, 13.985], [0.055, 0.887, 8.722], [1.653, 11.951, 8.359], [2.068, 13.93, 12.217], [7.389, 10.467, 8.518], [1.225, 3.028, 1.265], [9.339, 7.371, 12.465], [12.28, 6.422, 1.051], [6.707, 1.339, 9.818], [9.48, 7.535, 8.719], [5.783, 2.617, 14.071], [10.503, 4.94, 4.769]]}}, "run_times": ["melt and quench on a learned NEP in LAMMPS, and an anneal on PET-MAD-S 1.6, 6 runs (100 atoms): 706 to 1,619 s each on 4 vCPUs (AMD EPYC, Intel Xeon).", "r²SCAN+rVV10 relaxation in VASP, 6 runs (100 atoms): 353 to 1,552 s each on 16 vCPUs (AMD EPYC, Intel Xeon).", "r²SCAN response to a field in VASP, with no result: 131 s on 16 vCPUs (AMD EPYC).", "r²SCAN+rVV10 elastic constants in VASP, 6 runs (100 atoms): 645 to 2,180 s each on 16 vCPUs (AMD EPYC, Intel Xeon).", "HSE06 levels in VASP, 4 runs (100 atoms): 149 to 253 s each on 16 vCPUs (AMD EPYC).", "r²SCAN optical spectrum in VASP, 4 runs (100 atoms): 424 to 625 s each on 16 vCPUs (AMD EPYC, Intel Xeon).", "r²SCAN response to a field in VASP, 3 runs (100 atoms): 1,269 to 2,704 s each on 16 vCPUs (AMD EPYC, Intel Xeon).", "r²SCAN+rVV10 force constants in VASP, 3 runs (100 atoms): 632 to 756 s each on 16 vCPUs (AMD EPYC)."]}